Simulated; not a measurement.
{"material": "amorphous Hf₆₃Ta₁₉Y₁₂Si₆ oxide", "family": "amorphous high-κ oxides", "design": {"base": "Hf", "second": "Si", "second_percent": 6, "third": "Ta", "third_percent": 19, "fourth": "Y", "fourth_percent": 12, "nitrogen": 0}, "nominal_atomic_percent": {"Hf": 20.76, "O": 67.05, "Si": 1.98, "Ta": 6.26, "Y": 3.95}, "method": "One cell of this glass, which learned potentials quenched from the melt and DFT then relaxed. One cell's values scatter about the glass's. Springs kept the hot anions from pairing. So fast a quench leaves more disorder than a real glass has, and the composition may really crystallise or unmix. VASP then calculated the cells in r²SCAN+rVV10 at one k-point, without spin. A learned potential proposes how the ions follow a strain or a field, and directions in which it slides are pinned. That can leave one cell's modulus a fifth too high. The moduli are Voigt's averages, an upper bound. Neighbours are counted within 1.32 times the cation's usual distance to its three nearest anions, and their means are over the cations. The mean bond length averages each kind of bond's median. The formation energy is from the elements' crystals and molecules, with no correction. The electrons' responses are plain r²SCAN's. The spectrum is of independent electrons on a finer mesh, with the empty bands raised by HSE06's shift. Tauc's line is fitted where α is 30,000 to 200,000 per cm, and no gap is given where it ends well below the cells' lowest transitions. The index is at 633 nm, from ε∞ in a finite field, with that spectrum's dispersion.", "check_against_measurements": {"summary": "Against measurements on dense films and bulk glasses of oxides and oxynitrides, this method's mean error, and its root-mean-square error in a change, were: density 1% low and 5% (45 cases); Young's modulus 18% low and 21% (29 cases); index 1% high and 3% (34 cases); dielectric constant κ 3% low and 37% (76 cases); Tauc gap 13% low and 23% (31 cases, and 1 with no value). Over amorphous materials of all sorts, they were 1% high and 2% for 50 bond lengths, and 1% high and 13% for 53 coordination numbers. No formation energy or thermal conductivity was compared.", "properties": {"density": {"bar": "met", "least_change_taken_as_resolved": "12%"}, "Young's modulus": {"bar": "missed, with an error in a change of 21% (23% among films), against a bar of 11% and 64% for predicting no change", "least_change_taken_as_resolved": "26%"}, "refractive index": {"bar": "missed, with an error in a change of 4.1% among films, against a bar of 3.5% and 19% for predicting no change", "least_change_taken_as_resolved": "7%"}, "dielectric constant κ": {"bar": "missed, with an error in a change of 37% (45% among films), against a bar of 15% and 90% for predicting no change", "least_change_taken_as_resolved": "57%"}, "Tauc gap": {"bar": "missed, with an error in a change of 23%, against a bar of 9% and 39% for predicting no change", "least_change_taken_as_resolved": "26%"}, "mean bond length": {"bar": "missed, with an error in a change of 2.7% among films, against a bar of 2% and 22% for predicting no change", "least_change_taken_as_resolved": "4%"}, "mean coordination number": {"bar": "missed, with an error in a change of 13% (15% among films), against a bar of 10% and 69% for predicting no change", "least_change_taken_as_resolved": "17%"}}}, "atoms_in_the_cell": {"Hf": 20, "O": 65, "Si": 2, "Ta": 6, "Y": 4}, "density_g_per_cm3": 8.375, "youngs_modulus_gpa": 132.574, "mean_coordination": 6.219, "mean_bond_length_angstrom": 2.095, "formation_energy_ev_per_atom": -3.585, "bulk_modulus_gpa": 132.436, "shear_modulus_gpa": 49.722, "failures": [], "structure_from_the_learned_potential": {"cubic_cell_side_angstrom": 10.686, "positions_angstrom": {"Hf": [[7.484, 2.795, 6.049], [10.674, 2.459, 6.612], [0.152, 5.356, 10.606], [6.625, 0.609, 3.029], [0.327, 10.303, 8.89], [10.534, 3.483, 3.474], [5.442, 10.363, 6.283], [6.453, 3.966, 3.135], [8.787, 9.632, 0.469], [3.577, 6.273, 10.358], [5.573, 8.928, 0.126], [1.763, 0.849, 3.368], [1.167, 6.359, 4.673], [6.825, 6.575, 5.078], [2.892, 4.689, 2.566], [5.561, 3.106, 0.032], [3.875, 7.178, 6.509], [7.68, 1.035, 8.862], [1.996, 9.928, 6.203], [8.96, 6.838, 2.835]], "O": [[9.294, 3.082, 5.166], [1.44, 9.071, 7.923], [9.423, 9.064, 2.287], [10.028, 5.414, 3.769], [8.591, 3.348, 2.4], [0.057, 1.749, 2.068], [1.779, 6.71, 0.291], [9.444, 8.876, 6.185], [2.491, 6.652, 3.024], [5.466, 10.212, 4.358], [6.837, 8.977, 6.816], [3.689, 2.393, 10.349], [9.975, 6.63, 1.166], [8.514, 6.37, 6.121], [0.852, 2.174, 4.712], [3.111, 6.423, 8.359], [5.573, 7.12, 9.722], [2.662, 2.409, 2.464], [3.018, 0.648, 4.923], [1.873, 4.471, 9.61], [4.181, 7.706, 1.066], [3.83, 0.973, 7.289], [10.648, 9.153, 10.561], [6.618, 4.839, 0.954], [2.274, 8.055, 5.346], [7.524, 7.724, 0.676], [7.62, 2.582, 10.319], [5.926, 2.317, 1.851], [6.907, 4.527, 5.032], [5.737, 4.685, 9.243], [4.504, 4.201, 3.701], [0.689, 0.664, 7.114], [8.883, 1.987, 7.497], [8.93, 10.025, 8.298], [0.297, 6.022, 6.479], [7.141, 5.961, 3.118], [1.667, 4.392, 4.195], [10.373, 4.101, 7.83], [1.026, 4.384, 1.666], [7.599, 4.382, 7.519], [0.542, 10.221, 4.598], [7.091, 10.037, 10.025], [3.991, 4.674, 0.814], [4.97, 7.371, 4.781], [5.668, 6.141, 6.943], [3.945, 9.164, 6.853], [0.222, 6.315, 8.807], [9.493, 0.765, 10.197], [1.839, 0.792, 9.661], [6.68, 1.069, 6.993], [5.652, 1.516, 9.338], [2.322, 9.812, 2.435], [1.897, 3.331, 7.067], [5.632, 9.844, 1.888], [8.414, 7.483, 8.385], [8.293, 0.156, 4.206], [6.494, 2.185, 4.334], [4.209, 9.866, 9.713], [10.238, 3.331, 10.608], [10.672, 7.77, 3.776], [5.232, 3.488, 6.836], [8.691, 5.403, 9.714], [8.126, 0.572, 1.597], [7.967, 8.079, 4.172], [2.767, 5.529, 6.091]], "Si": [[8.35, 8.785, 7.397], [5.973, 4.685, 7.616]], "Ta": [[3.768, 0.878, 9.14], [9.28, 5.759, 7.688], [7.096, 6.12, 10.395], [9.476, 9.425, 4.362], [1.595, 5.148, 7.771], [9.055, 2.224, 0.905]], "Y": [[1.643, 2.578, 0.414], [3.414, 3.06, 5.512], [0.983, 8.207, 1.653], [4.096, 8.61, 3.13]]}}, "structure_relaxed_by_dft": {"cubic_cell_side_angstrom": 10.659, "positions_angstrom": {"Hf": [[7.472, 2.779, 6.025], [10.653, 2.448, 6.588], [0.144, 5.336, 10.579], [6.608, 0.61, 3.003], [0.33, 10.261, 8.864], [10.51, 3.483, 3.46], [5.423, 10.348, 6.264], [6.448, 3.961, 3.127], [8.762, 9.59, 0.46], [3.563, 6.241, 10.323], [5.546, 8.892, 0.118], [1.745, 0.848, 3.343], [1.165, 6.347, 4.652], [6.798, 6.568, 5.065], [2.891, 4.669, 2.568], [5.54, 3.101, 0.034], [3.859, 7.171, 6.498], [7.661, 1.034, 8.844], [1.99, 9.908, 6.181], [8.927, 6.844, 2.821]], "O": [[9.284, 3.108, 5.162], [1.449, 9.027, 7.907], [9.377, 9.04, 2.288], [10.012, 5.416, 3.744], [8.565, 3.336, 2.396], [0.063, 1.74, 2.071], [1.77, 6.669, 0.288], [9.415, 8.871, 6.188], [2.479, 6.64, 3.017], [5.455, 10.2, 4.34], [6.799, 8.938, 6.812], [3.676, 2.396, 10.306], [9.948, 6.622, 1.157], [8.468, 6.392, 6.136], [0.863, 2.165, 4.699], [3.103, 6.408, 8.333], [5.549, 7.1, 9.696], [2.665, 2.416, 2.457], [3.013, 0.639, 4.901], [1.884, 4.462, 9.589], [4.13, 7.697, 1.051], [3.838, 0.991, 7.25], [10.64, 9.144, 10.552], [6.6, 4.828, 0.957], [2.261, 8.039, 5.336], [7.502, 7.691, 0.689], [7.594, 2.584, 10.298], [5.902, 2.3, 1.85], [6.907, 4.52, 5.024], [5.699, 4.665, 9.214], [4.5, 4.191, 3.702], [0.693, 0.655, 7.096], [8.873, 1.962, 7.467], [8.901, 9.974, 8.312], [0.284, 5.992, 6.453], [7.118, 5.953, 3.107], [1.666, 4.374, 4.19], [10.353, 4.075, 7.822], [1.01, 4.372, 1.671], [7.587, 4.364, 7.512], [0.544, 10.205, 4.587], [7.061, 10.011, 9.999], [3.984, 4.648, 0.821], [4.946, 7.362, 4.774], [5.65, 6.128, 6.931], [3.929, 9.153, 6.835], [0.233, 6.304, 8.78], [9.47, 0.76, 10.169], [1.823, 0.805, 9.623], [6.667, 1.063, 6.978], [5.64, 1.506, 9.32], [2.317, 9.794, 2.424], [1.902, 3.319, 7.043], [5.646, 9.796, 1.882], [8.373, 7.443, 8.4], [8.276, 0.18, 4.185], [6.488, 2.183, 4.323], [4.184, 9.843, 9.695], [10.222, 3.311, 10.562], [10.636, 7.766, 3.776], [5.229, 3.47, 6.798], [8.694, 5.368, 9.698], [8.1, 0.562, 1.575], [7.936, 8.068, 4.175], [2.743, 5.536, 6.065]], "Si": [[8.312, 8.741, 7.393], [5.955, 4.667, 7.588]], "Ta": [[3.754, 0.884, 9.107], [9.258, 5.722, 7.676], [7.084, 6.1, 10.351], [9.449, 9.407, 4.358], [1.601, 5.135, 7.739], [9.034, 2.209, 0.894]], "Y": [[1.65, 2.582, 0.409], [3.408, 3.014, 5.475], [1.006, 8.178, 1.647], [4.086, 8.602, 3.13]]}}, "run_times": ["melt and quench on the learned potential PET-MAD-S 1.6, 6 runs (97 to 101 atoms): 3,354 to 7,542 s each on 4 vCPUs (AMD EPYC, Intel Xeon).", "r²SCAN+rVV10 relaxation in VASP, 6 runs (97 to 101 atoms): 264 to 812 s each on 16 vCPUs (AMD EPYC, Intel Xeon).", "r²SCAN response to a field in VASP, 4 runs (97 to 100 atoms): 1,004 to 2,173 s each on 16 vCPUs (AMD EPYC, Intel Xeon).", "r²SCAN+rVV10 force constants in VASP, 4 runs (97 to 100 atoms): 478 to 629 s each on 16 vCPUs (AMD EPYC, Intel Xeon).", "r²SCAN+rVV10 elastic constants in VASP, 6 runs (97 to 101 atoms): 751 to 1,479 s each on 16 vCPUs (AMD EPYC, Intel Xeon).", "HSE06 levels in VASP, 4 runs (97 to 100 atoms): 195 to 330 s each on 16 vCPUs (AMD EPYC, Intel Xeon).", "r²SCAN optical spectrum in VASP, 4 runs (97 to 100 atoms): 478 to 1,005 s each on 16 vCPUs (AMD EPYC, Intel Xeon)."]}